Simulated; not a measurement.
{"property": "core-level binding energies and their shifts (XPS)", "surface": "bare Ru(0001)", "species": "SiMe3(OMe) (methoxytrimethylsilane), adsorbed whole. Its O is bonded to 1 Ru of the surface.", "structure_from": "r²SCAN+rVV10 in our DFT code relaxed it, after a search with a learned potential. It's the lowest structure found in which the adsorbate stays whole, and its reactions, which may lead lower, weren't searched for. In that functional it lies at -1.04 eV from the clean slab and the free adsorbate.", "series": ["Core levels after adsorption of trimethylsilyl compounds, Me3SiX, on bare Ru(0001), changing the group X", "Core levels after adsorption of SiMe3(OMe) on the close-packed faces of bare metals, changing the metal", "Core levels after adsorption of SiMe3(OMe) on the metals, nitrides and oxides that meet in selective deposition, changing the surface", "Core levels after adsorption of SiMe3(OMe) on Ru(0001), changing how the surface is ended"], "slab": "The slab was cut from the bulk crystal, with 4 atomic layers. The lowest 2 are held at the bulk's places. Here its cell has 64 Ru, Si, 4 C, 12 H and O in all, on 1.01 nm², which makes 0.99 of the added species per nm².", "definition": "A binding energy is the energy that takes one electron out of that atom's core shell, with the other electrons relaxed and the nuclei held, as in the main line of an X-ray photoelectron spectrum (XPS). It counts from the Fermi level. For a shift from a gas, the clean face's work function is added. A shift is this line less the other, so that a positive one is a higher binding energy. Its initial-state part is the change in the depth of the shell's Kohn–Sham level without a hole, and its final-state part is the rest, which is negative where the hole is better screened. Satellites, multiplets and vibrations are left out.", "method": "Plane-wave PAW DFT in VASP 6.6.1, in r²SCAN, RPBE and PBEsol, all on that one structure, with a cutoff of 450 eV, real-space projectors, Gaussian smearing of 0.15 eV, a shifted 3×3 mesh, and the Coulomb kernel cut off across the vacuum. The PAW files are Ru, Si_GW, C, H and O. Each energy is the difference of two self-consistent total energies, with and without the hole (ΔSCF). The hole is spherical and has no spin, and the rest of the core is frozen. The runs have no spin. The electron goes to the Fermi level. Our own classical correction, for a charge and its mirror image with the calculated dipole, takes out the repulsion of the hole's periodic images. Charges are Bader's, from critic2, and count the hole's own. They're only a rough guide to a shift, since a hole makes its atom's basin swell, and the border between two atoms of one element moves easily. So a species' gain of Bader electrons overstates what the hole draws from the slab, most of all where its atom is bonded to the surface. A bond here is a distance within about 0.4 Å of the sum of two covalent radii.", "scale": "The calculation gives only differences, so each functional is made to match one measured line of each element, which no shift depends on: Si 2p3/2 at 107.1 eV in SiH4 gas (our estimate from the 107.3 eV that Ozaki et al., 2016 give for Si 2p, which we take for the doublet's centre); O 1s at 539.9 eV in H2O gas (as given by Ozaki et al., 2016); C 1s at 290.84 eV in CH4 gas (as given by Wang and Chong, 2025); Ru 3d5/2 at 280 eV from the Fermi level in ruthenium (as given by the X-Ray Data Booklet).", "known_errors": "Our lab check was on faces of metals, clean and with atoms or small molecules. r²SCAN missed 19 measured shifts of the substrate's own top atoms by 0.07 eV on average, or 20% of their mean size (RPBE by 0.06 eV and PBEsol by 0.06 eV), and by 0.1 at most, and had the right sign in 15 of the 15 of 0.2 eV or more. It missed 34 binding energies by 0.20 eV on average, or 0.05% (RPBE by 0.26 eV and PBEsol by 0.27 eV), and by 0.7 at most. In a change of those from one species or surface to another it missed by 0.29 eV, or 23% of the changes' mean size. That met our own marks. It had no case like this one, with such a species on this sort of substrate, so these values' errors may be larger. On the molecules by which we chose the PAW files, r²SCAN's shifts differed on average from those of all-electron PySCF, whose whole core relaxes, by 0.18 eV for Si (7%; 6 molecules; 0.11 eV in the final-state part alone), 0.03 eV for O (2%; 8 molecules; 0.05 eV in the final-state part alone), 0.05 eV for C (1%; 10 molecules; 0.03 eV in the final-state part alone) and 0.34 eV for Ru (5%; 3 molecules; 0.07 eV in the final-state part alone). In tests on Al, Cu or Ru, a line moved by 0.02 eV on average and 0.07 at most with the holes twice as far apart, at the same coverage (6 holes, in PBEsol); by 0.01 eV on average and 0.02 at most with a finer k-mesh (6 holes, in PBEsol); by 0.04 eV on average and 0.14 at most with a cutoff of 600 eV and exact projectors (6 holes, in r²SCAN). At the top of a tall species the holes' distance moved one by 0.11 eV. No thicker slab of a metal was tested. No shift of a surface species from a free molecule was checked against measurements, and such a one also has the error of the face's vacuum level. The lines are for this coverage, and include the field of the species in the other cells. In three PBEsol tests outside metals, a quarter of the coverage moved a line by 0.14 to 0.37 eV, or 14 to 27% of the species' change to the vacuum level. A line also depends on its structure: bonds 0.02 Å shorter moved one molecule's Hf 4f by 0.22 eV.", "substrate": {"about": "Its own lines are of a hole in a supercell of 96 atoms of the bulk crystal, at the slab's calculated lattice. The scales' crystals have lattices of their own, so even a pure metal's line can differ a little from the one that sets its scale.", "binding_energy_eV": {"Ru 3d5/2": {"r²SCAN": 279.99, "RPBE": 280.0, "PBEsol": 279.99}}, "clean_face's_work_function_eV": {"r²SCAN": 5.05, "RPBE": 4.87, "PBEsol": 5.17}, "work_function_with_the_species_in_r²SCAN_eV": 3.66}, "lines": [{"line": "Si 2p3/2", "atom": "Si1", "which_is": "Si in SiMe3(OMe), bonded to O and 3 C", "atoms_like_it_with_itself": 1, "bond_lengths_ang": {"O": [1.7], "C": [1.85, 1.86, 1.87]}, "height_over_the_clean_face's_outermost_heavy_atom_ang": 3.5, "doubt": "With a hole in every cell the work function is under 2 eV, so the species probably draws too many electrons. In one such test, putting the holes twice as far apart cut those by 30%, and the line by 0.11 eV.", "binding_energy_eV": {"r²SCAN": 101.35, "RPBE": 101.28, "PBEsol": 101.16}, "shifts": [{"from": "free SiMe3(OMe)'s Si bonded to O and 3 C", "eV": {"r²SCAN": 0.09, "RPBE": -0.08, "PBEsol": 0.03}, "initial-state_part_in_r²SCAN_eV": 1.9, "final-state_part_in_r²SCAN_eV": -1.81}], "in_r²SCAN": {"bader_charge_without_and_with_the_hole_e": [2.89, 2.2], "species'_gain_of_bader_electrons_with_the_hole": 0.39, "correction_for_the_hole's_images_already_included_eV": -0.12}}, {"line": "O 1s", "atom": "O2", "which_is": "O in SiMe3(OMe), bonded to C and Si, and to Ru of the surface", "atoms_like_it_with_itself": 1, "bond_lengths_ang": {"C": [1.44], "Si": [1.7], "surface Ru": [2.33]}, "height_over_the_clean_face's_outermost_heavy_atom_ang": 2.4, "binding_energy_eV": {"r²SCAN": 532.56, "RPBE": 532.48, "PBEsol": 532.53}, "shifts": [{"from": "free SiMe3(OMe)'s O bonded to C and Si", "eV": {"r²SCAN": 0.03, "RPBE": -0.15, "PBEsol": 0.03}, "initial-state_part_in_r²SCAN_eV": 2.61, "final-state_part_in_r²SCAN_eV": -2.58}], "in_r²SCAN": {"bader_charge_without_and_with_the_hole_e": [-1.35, -0.82], "species'_gain_of_bader_electrons_with_the_hole": 0.37, "correction_for_the_hole's_images_already_included_eV": -0.05}}, {"line": "C 1s", "atom": "C3", "which_is": "C in SiMe3(OMe), bonded to 3 H and Si", "atoms_like_it_with_itself": 3, "bond_lengths_ang": {"H": [1.09, 1.09, 1.09], "Si": [1.87]}, "height_over_the_clean_face's_outermost_heavy_atom_ang": 5.1, "doubt": "With a hole in every cell the work function is under 2 eV, so the species probably draws too many electrons. In one such test, putting the holes twice as far apart cut those by 30%, and the line by 0.11 eV. The hole draws much of an electron from the slab, although it lies over 4 Å above the surface. That state may be weak in a spectrum, whose main line would then lie higher.", "binding_energy_eV": {"r²SCAN": 285.16, "RPBE": 285.09, "PBEsol": 285.01}, "shifts": [{"from": "free SiMe3(OMe)'s C bonded to 3 H and Si", "eV": {"r²SCAN": 0.4, "RPBE": 0.18, "PBEsol": 0.32}, "initial-state_part_in_r²SCAN_eV": 1.65, "final-state_part_in_r²SCAN_eV": -1.25}], "in_r²SCAN": {"bader_charge_without_and_with_the_hole_e": [-0.72, -1.43], "species'_gain_of_bader_electrons_with_the_hole": 0.51, "range_of_the_like_atoms'_initial-state_shifts_from_this_one_eV": [-0.2, 0.19], "correction_for_the_hole's_images_already_included_eV": -0.17}}, {"line": "C 1s", "atom": "C4", "which_is": "C in SiMe3(OMe), bonded to 3 H and O", "atoms_like_it_with_itself": 1, "bond_lengths_ang": {"H": [1.09, 1.09, 1.1], "O": [1.44]}, "height_over_the_clean_face's_outermost_heavy_atom_ang": 2.8, "binding_energy_eV": {"r²SCAN": 286.15, "RPBE": 286.05, "PBEsol": 285.94}, "shifts": [{"from": "free SiMe3(OMe)'s C bonded to 3 H and O", "eV": {"r²SCAN": -0.94, "RPBE": -1.1, "PBEsol": -0.96}, "initial-state_part_in_r²SCAN_eV": 1.74, "final-state_part_in_r²SCAN_eV": -2.68}], "in_r²SCAN": {"bader_charge_without_and_with_the_hole_e": [0.44, -0.64], "species'_gain_of_bader_electrons_with_the_hole": 0.42, "correction_for_the_hole's_images_already_included_eV": -0.04}}, {"line": "Ru 3d5/2", "atom": "Ru5", "which_is": "surface Ru bonded to 9 Ru, and to O of the species", "atoms_like_it_with_itself": 1, "bond_lengths_ang": {"Ru": "2.61 to 2.73", "species O": [2.33]}, "height_over_the_clean_face's_outermost_heavy_atom_ang": 0.1, "binding_energy_eV": {"r²SCAN": 279.76, "RPBE": 279.76, "PBEsol": 279.8}, "shifts": [{"from": "the substrate's own line", "eV": {"r²SCAN": -0.23, "RPBE": -0.24, "PBEsol": -0.2}, "initial-state_part_in_r²SCAN_eV": -0.17, "final-state_part_in_r²SCAN_eV": -0.06}], "in_r²SCAN": {"bader_charge_without_and_with_the_hole_e": [0.09, -0.18], "correction_for_the_hole's_images_already_included_eV": 0.0}}], "agreement_of_the_functionals": {"shifts_whose_sign_they_agree_on": 3, "shifts_whose_sign_they_disagree_on": 0, "other_shifts_within_0.1_eV_of_zero_in_one_or_more": 2, "their_mean_span": "0.15 eV, or 45% of the shifts' mean size"}, "clean_face's_top_atoms'_binding_energies_in_r²SCAN_eV": ["Ru bonded to 9 Ru, 0.0 Å deep: 279.65", "Ru bonded to 12 Ru, 2.0 Å deep: 280.16"], "structure": {"about": "In Å, with z along the outward normal. The atoms with lines are numbered, and the rest of the species and the slab's nearest atoms follow.", "cell_ang": [[10.788, 0.0, 0.0], [-5.394, 9.343, 0.0], [0.0, 0.0, 23.0]], "atoms": ["Si1 0.00 0.00 0.00", "O2 1.21 0.45 -1.10", "C3 0.37 0.83 1.63", "C4 2.56 0.28 -0.65", "Ru5 1.01 0.43 -3.42", "H -0.51 0.76 2.27", "H 0.59 1.90 1.49", "H 1.21 0.38 2.17", "C -1.61 0.65 -0.66", "H -2.00 -0.03 -1.46", "H -2.40 0.62 0.10", "H -1.54 1.68 -1.02", "C -0.02 -1.85 0.18", "H -0.74 -2.15 0.95", "H 0.96 -2.25 0.45", "H -0.32 -2.34 -0.76", "H 2.66 0.59 0.39", "H 3.21 0.94 -1.25", "H 2.88 -0.76 -0.77", "Ru -1.72 0.44 -3.47", "Ru 3.71 0.44 -3.49", "Ru -0.34 1.21 -5.52", "Ru 2.34 1.22 -5.53", "Ru 1.00 -1.12 -5.53", "Ru 2.35 -1.93 -3.50", "Ru -0.35 2.81 -3.50", "Ru 2.35 2.81 -3.50", "Ru -0.35 -1.93 -3.49", "Ru -3.06 -1.92 -3.49", "Ru 2.33 -6.55 -3.50", "Ru 6.37 0.44 -3.49", "Ru -0.35 -6.56 -3.49", "Ru 1.00 -4.23 -3.49"]}, "run_times": ["the ground state of a slab in VASP, in PBEsol and then RPBE and then r²SCAN (82 atoms): 2,274 s on 16 vCPUs (AMD EPYC).", "a core hole of a slab in VASP, in PBEsol and then RPBE and then r²SCAN, 5 runs (82 atoms): 1,434 to 1,943 s each on 16 vCPUs (AMD EPYC, Intel Xeon)."]}